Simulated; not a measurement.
{"title": "Diffusion of Be through RuAl, by Al vacancies", "series": ["Be in intermetallic compounds, on a host atom's site", "Guests in RuAl, on the Al site"], "method": "Plane-wave PAW DFT in our DFT code, in a neutral periodic cell of the ideal crystal, of fixed size, at 0 K, with no zero-point energy or spin–orbit coupling. The learned potential PET-MAD-S 1.6 proposed starting structures, and gives none of the values. r²SCAN relaxed them with quicker settings: a 2×2×2 k-mesh, a smearing of 0.2 eV, coarser grids, larger cores for a host's late metals, and plane waves that fade out around 390 eV. r²SCAN's energies are single points at those structures, on a 5×5×5 mesh (interpolated from a coarser one) with that cutoff at 450 eV and a search for lower electronic and magnetic states, and are extrapolated from a smearing of 0.1 eV to none. PBEsol, RPBE and optB86b-vdW gave single points on the coarse mesh, with spin only where r²SCAN has moments and with those structures stretched to each one's own lattice, and take r²SCAN's correction for the mesh.", "search": "The potential found 11 forms and tried 71 paths between them. r²SCAN then made 15 relaxations, screened the saddles that could matter by single points, and made 3 climbing-image elastic bands, from bent starts. No saddle's vibrations were calculated. The search allows one vacancy, within 5.4 Å of the guest, and at most one host atom on a wrong site, so it leaves out clusters of vacancies. This is diffusion through the perfect lattice, while in a real film grain boundaries are often much faster.", "definitions": "The migration barrier is the highest saddle of the lowest path found on which the guest can travel without end, over the defect's lowest form. The pair has to travel as a whole, so the vacancy must also get round the guest, or leave it and come back. A binding energy is positive where the two attract. The activation energies are the highest saddle over the lone guest on its site, with and without the cost of making the vacancy, and hold at low temperature while few guests are paired. But where a vacancy costs less than the binding energy, most guests on these sites are paired in equilibrium, so the one with equilibrium vacancies counts from the pair, and equals the migration barrier. Clusters aren't allowed for. A guest that prefers another sort of site has to pay that difference too. A removed host atom goes to a reservoir at either of two limits. Each is where the host meets that pure element (hexagonal close-packed Ru; face-centred cubic Al) or, if that comes first, where the other element's vacancies cost nothing. Each method has its own limits, which are named as in r²SCAN. These are outer bounds, which ignore antisites, the host's other compounds and any that the guest would form. A relaxation volume is by how much the defect would swell a free crystal, and directions are on the conventional cell's three axes.", "known_errors": "Against measurements, the main method's activation energies with equilibrium vacancies, taken at a pure element's chemical potential or midway between the two and not at these records' narrower limits, were 51% off on average (2.25 eV, and at worst 101% too high, for Mo in MoSi₂) for 10 cases in TiC, ZrC, NbC, NiAl, MoSi₂, TiSi₂, CoSi₂ and TiN, and 9 were too high. That misses our mark for the values. The other functionals erred alike. The cell's size and the search's limits explain a part. The rest, which wasn't tested, is probably that real samples are off stoichiometry, and diffuse by clusters of defects or along boundaries. So diffusion in a real film may be many decades faster. The barrier wasn't checked apart from the other terms. In tests, a final mesh 1.6 times as dense moved 9 barriers by 0.01 eV on average (0.4% of their size, and 0.03 eV at most), and 21 vacancies' formation energies by 0.03 eV on average (1.4% of their size, and 0.13 eV at most). Cells of twice the size moved 14 barriers by 0.09 eV on average (3.0% of their size, and 0.39 eV at most), and 12 vacancies' formation energies by 0.07 eV on average (2.3% of their size, and 0.29 eV at most). VASP in our DFT code's place moved 7 barriers by 0.01 eV on average (0.3% of their size, and 0.02 eV at most), and 4 vacancies' formation energies by 0.01 eV on average (0.3% of their size, and 0.02 eV at most). The search can miss a lower path or form. Of 53 routes that a test searched again, twice as hard and with other potentials, 4 ended with a saddle or a resting form over 0.1 eV lower, and 2 with one that much higher, by up to 23% of the barrier. Binding energies are less sure in proportion. The denser mesh moved 7 of them by 0.03 eV on average (9% of their size, and 0.06 eV at most), and the larger cells moved 10 by 0.04 eV (10%, and 0.14 eV at most).", "doubts": ["Some of these results are doubtful; see the notes after them."], "host": {"name": "RuAl", "structure": "CsCl type", "space_group": "Pm-3m (221)", "r²SCAN lattice constants, Å": [2.983, 2.983, 2.983], "r²SCAN bulk modulus, GPa": 220, "supercell": "108 sites, at least 12.66 Å from their images", "formation energy, eV per atom": {"r²SCAN": -0.71, "PBEsol": -0.63, "RPBE": -0.63, "optB86b-vdW": -0.63}, "r²SCAN mean Bader charges, e": {"Ru": -2.12, "Al": 2.12}, "r²SCAN chemical potentials, in eV from the pure elements'": {"Ru-rich": {"Ru": 0.0, "Al": -1.42}, "Al-rich": {"Ru": -1.42, "Al": 0.0}}}, "values": {"migration barrier, eV": {"r²SCAN": 3.2, "PBEsol": 3.11, "RPBE": 2.82, "optB86b-vdW": 2.9}, "vacancy's formation energy, eV": {"against pure Al": {"r²SCAN": 3.77, "PBEsol": 3.79, "RPBE": 3.54, "optB86b-vdW": 3.7}, "Ru-rich": {"r²SCAN": 2.35, "PBEsol": 2.54, "RPBE": 2.27, "optB86b-vdW": 2.45}, "Al-rich": {"r²SCAN": 3.77, "PBEsol": 3.79, "RPBE": 3.54, "optB86b-vdW": 3.7}}, "activation energy with equilibrium vacancies, eV": {"Ru-rich": {"r²SCAN": 5.49, "PBEsol": 5.6, "RPBE": 5.02, "optB86b-vdW": 5.29}, "Al-rich": {"r²SCAN": 6.92, "PBEsol": 6.85, "RPBE": 6.29, "optB86b-vdW": 6.54}}, "the lone vacancy": "It rebuilds itself, which gains 0.94 eV in r²SCAN with the quicker settings. Empty or shared site: Ru. An atom of Ru stands on a site of Al.", "binding energy of the lowest pair, eV": {"r²SCAN": 0.05, "PBEsol": 0.05, "RPBE": 0.06, "optB86b-vdW": 0.06}, "activation energy at a fixed concentration of vacancies, eV": {"r²SCAN": 3.15, "PBEsol": 3.06, "RPBE": 2.75, "optB86b-vdW": 2.84}, "the path's highest hop that moves the guest": {"in which": "the guest moves 3.44 Å", "its top over the lowest pair, eV": {"r²SCAN": 2.57, "PBEsol": 2.61, "RPBE": 2.34, "optB86b-vdW": 2.4}}, "directions": "That barrier is for travel in all three dimensions.", "agreement": "r²SCAN, PBEsol, RPBE and optB86b-vdW put the migration barrier from 2.82 to 3.20 eV, a spread of 12% of r²SCAN's value."}, "rates": {"about": "Each is log₁₀ of a rate in s⁻¹, as ν exp(−E/kT) with that functional's energy. ν is 6.6 THz, the frequency in a sine-shaped well of the limiting hop's r²SCAN height, length and mass. That leaves out the entropy and the number of equivalent hops, which can add two or more decades, and an error of 0.1 eV is 0.75 decades at 400 °C.", "one pair's passages over the highest saddle": {"100 °C": {"r²SCAN": -30.4, "PBEsol": -29.1, "RPBE": -25.2, "optB86b-vdW": -26.3}, "400 °C": {"r²SCAN": -11.1, "PBEsol": -10.4, "RPBE": -8.3, "optB86b-vdW": -8.9}, "800 °C": {"r²SCAN": -2.2, "PBEsol": -1.8, "RPBE": -0.4, "optB86b-vdW": -0.8}}}, "the lowest form, in r²SCAN": {"form": "The guest is on a site of Al, 0.12 Å from its centre. Empty or shared site: Ru (2.7 Å from the guest). An atom of Ru (2.8 Å from the guest) stands on a site of Al.", "guest's nearest atoms' distances, Å": {"Ru": [2.45, 2.46, 2.48, 2.48, 2.53, 2.53, 2.59, 2.81], "Al": [2.92, 2.93, 2.98, 3.08, 3.09]}, "guest's Bader charge, e": 1.49, "guest's Bader volume, Å³": 2.8, "guest's moment, μB": 0.0, "relaxation volume, Å³": -5.2, "atoms around the guest (x y z from it, Å)": "Ru -1.40 1.44 1.40; Ru -1.39 -1.47 1.40; Ru -1.35 1.40 -1.54; Ru 1.54 1.40 1.36; Ru -1.36 -1.49 -1.53; Ru 1.52 -1.48 1.37; Ru 1.52 1.44 -1.52; Ru 0.24 -2.79 -0.24; Al -2.92 0.00 -0.07; Al 0.06 0.00 2.92; Al 0.06 2.98 -0.06; Al 0.09 -0.02 -3.08; Al 3.09 -0.01 -0.09"}, "the highest saddle, in r²SCAN": {"on a hop in which": "an atom of Al moves 3.16 Å", "that atom's nearest atoms' distances, Å": {"Ru": [2.33, 2.33, 2.33, 2.33]}, "guest's nearest atoms' distances, Å": {"Ru": [2.43, 2.43, 2.48, 2.48, 2.53, 2.53, 2.56, 2.56], "Al": [2.79, 2.9, 3.07, 3.07, 3.09]}, "guest's Bader charge, e": 1.48, "guest's Bader volume, Å³": 2.6, "guest's moment, μB": 0.0, "relaxation volume, Å³": -2.8, "atoms around the guest (x y z from it, Å)": "Ru -1.29 -1.50 1.41; Ru -1.29 1.50 1.41; Ru -1.28 -1.46 -1.54; Ru -1.28 1.46 -1.54; Ru 1.71 -1.25 -1.38; Ru 1.71 1.25 -1.38; Ru 1.46 1.61 1.34; Ru 1.47 -1.61 1.34; Al -2.79 0.00 -0.06; Al 0.16 0.00 2.90; Al 0.12 -3.06 -0.15; Al 0.12 3.06 -0.15; Al 0.16 0.00 -3.09; Al 3.16 0.00 1.39"}, "path": {"about": "Energies here are r²SCAN's with the quicker settings, over form A, which is the lowest with the final ones. These hops can be repeated without end, and each round advances the guest by 1.72 Å along [1 1 1] on average.", "forms": {"A": {"energy, eV": 0.0, "form": "The guest is on a site of Al, 0.12 Å from its centre. Empty or shared site: Ru (2.7 Å from the guest). An atom of Ru (2.8 Å from the guest) stands on a site of Al."}, "B": {"energy, eV": 0.78, "form": "The guest is on a site of Al, 0.23 Å from its centre. Empty site: Al (3.2 Å from the guest)."}, "C": {"energy, eV": 0.99, "form": "The guest is on a site of Al, 0.12 Å from its centre. Empty site: Al (4.3 Å from the guest)."}}, "hops": [{"from": "A", "to": "B", "in which": "an atom of Ru moves 2.07 Å", "top, eV": 1.23}, {"from": "B", "to": "C", "in which": "an atom of Al moves 3.16 Å", "top, eV": 3.23}, {"from": "C", "to": "B", "in which": "an atom of Al moves 3.16 Å", "top, eV": 3.23}, {"from": "B", "to": "B", "in which": "the guest moves 3.44 Å", "top, eV": 2.71}, {"from": "B", "to": "A", "in which": "an atom of Ru moves 2.07 Å", "top, eV": 1.23}]}, "notes_on_the_results": {"doubts": ["A host atom's hop limits the path, and atoms can take wrong sites well under its top. Cycles with two host atoms on wrong sites weren't tried, so the barrier is an upper bound.", "The final run for the lone vacancy fell 0.07 eV into another electronic or magnetic state, and the atoms weren't relaxed again."]}, "run_times": ["r²SCAN relaxation of the perfect supercell, in our DFT code (108 atoms): 33 s on 16 vCPUs (AMD EPYC).", "r²SCAN single points at the full cutoff, on the fine mesh with a search for lower electronic states, and on the coarse mesh, in our DFT code, 2 runs (107 to 108 atoms): 963 to 1,224 s each on 16 vCPUs (AMD EPYC).", "single points in PBEsol, RPBE, optB86b-vdW, in our DFT code, 2 runs (107 to 108 atoms): 70 to 1,050 s each on 8 vCPUs (AMD EPYC).", "relaxations of a reference crystal or molecule in each functional, in our DFT code, 8 runs (1 to 2 atoms): 5 to 18 s each on 8 vCPUs (AMD EPYC, Intel Xeon).", "a search for forms and paths with the learned potential PET-MAD-S 1.6, which only proposes structures (107 atoms): 1,338 s on 8 vCPUs (AMD EPYC).", "a stretch of the search for the lowest path, which is many r²SCAN relaxations and elastic bands, in our DFT code (107 atoms): 74 s on one H100.", "r²SCAN single points at the full cutoff, on the fine mesh with a search for lower electronic states, and on the coarse mesh, in our DFT code, 5 runs (107 to 108 atoms): 53 to 90 s each on one H100.", "single points in PBEsol, RPBE, optB86b-vdW, in our DFT code, 2 runs (107 to 108 atoms): 11 to 73 s each on one H100.", "a search for single sites' forms with the learned potential PET-MAD-S 1.6, which only proposes structures, 2 runs (107 to 108 atoms): 81 to 123 s each on 4 vCPUs (AMD EPYC, Intel Xeon).", "r²SCAN relaxations of one site, in our DFT code, 2 runs (107 to 108 atoms): 65 to 67 s each on 8 vCPUs (AMD EPYC, AMD EPYC 9755)."]}